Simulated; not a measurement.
{"formula": "Hg2ZnTe3", "space_group": "Cc", "property": "a calculation that gave no result", "of": {"calculation": "an absorption spectrum with spin–orbit coupling", "settings": {"gap": "HSE06", "wavelength": 589, "thickness": 500}}, "method": {"name": "an absorption spectrum with spin–orbit coupling, for the crystal as relaxed in r²SCAN+rVV10", "program": "dft"}, "notes": ["The remaining notes are on the crystal's structure and ground state.", "The ground state's two gaps alone don't show whether spin–orbit coupling has inverted the bands.", "With spin–orbit coupling a gap in r²SCAN+rVV10 is usually too narrow, unless the bands are inverted, so it needn't be nearer the real one than the gap without."], "caution": "The crystal's structure or ground state is in some doubt; see the notes after the results.", "structure": {"cell": {"a": 7.79, "b": 13.539, "c": 7.785, "beta": 109.25}, "sites": [["Hg", "4a", 0, 0.0847, 0], ["Hg", "4a", 0.0037, 0.2551, 0.4996], ["Zn", "4a", 0.0009, 0.42, 0.9984], ["Te", "4a", 0.1163, 0.4261, 0.3588], ["Te", "4a", 0.1212, 0.2603, 0.8824], ["Te", "4a", 0.1428, 0.0846, 0.3833]], "relaxed_in": "r²SCAN+rVV10", "starting_structure": "a calculated one from the Alexandria database"}, "ground_state": {"method": "r²SCAN+rVV10", "program": "dft", "energy_above_hull_meV_per_atom": 5, "magnetic_order": "none"}, "notes_on_the_results": {"notes": ["With spin–orbit coupling r²SCAN's bands have no gap, against 0.23 eV without it, and a metal's spectrum with the coupling hasn't been set up here.", "The remaining notes are on the crystal's structure and ground state.", "In r²SCAN+rVV10, a gap as narrow as this crystal's is often half the real one, or less."]}, "run_times": {"this_calculation": ["r²SCAN single point, 2 runs (12 atoms): 32 s (3×3×3 k-mesh) and 72 s (108 k-points) on 4 vCPUs (Intel Xeon).", "r²SCAN single point with band energies, 3 runs (12 atoms, 4×4×4 k-mesh): from 23 s (bands at 5 k-points) to 75 s (bands at 94 k-points) on 4 vCPUs, summing to 2.3 min.", "r²SCAN+SOC single point with band energies (12 atoms, 36 k-points, with a search for the band edges over many further k-points): 44 s on 16 vCPUs (AMD EPYC).", "Together these used 28 vCPU-minutes."]}}